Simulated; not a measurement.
{"formula": "C32H32Br2N4Pd", "space_group": "P-1", "property": "electric field gradients and quadrupole couplings", "method": {"name": "r²SCAN+rVV10", "program": "dft", "known_error": "In our tests on 74 crystals, 83 quadrupole couplings of various elements lay typically 10% from the measured ones, and within 25% four times in five, though small ones can be far off."}, "notes": ["The gradients are for atoms at rest. Vzz is the tensor's principal value of largest size. A coupling is the size of eQVzz/h, for the isotope's tabulated quadrupole moment Q (Stone, IAEA, INDC(NDS)-0833, 2021). A site's number counts its element's sites in the structure's order.", "Our tests had no ²H, and no ¹⁴N in a molecule. Where water or a CH₃, NH₃ or NH₄ group turns, a measured coupling is an average, and can be far smaller.", "The remaining notes are on the crystal's structure and ground state.", "In a crystal of molecules, the gap in r²SCAN+rVV10 was typically 35 to 45% narrower than by G₀W₀ in our tests."], "caution": "Some of these results are doubtful; see the notes after them.", "values": {"sites": {"N1": {"Vzz_1e21_V_per_m2": -9.59, "asymmetry": 0.18, "isotope": "14N", "quadrupole_coupling_size_MHz": 4.74, "highest_NQR_line_MHz": 3.77}, "N2": {"Vzz_1e21_V_per_m2": 4.64, "asymmetry": 0.58, "isotope": "14N", "quadrupole_coupling_size_MHz": 2.29, "highest_NQR_line_MHz": 2.05}, "H1": {"Vzz_1e21_V_per_m2": 3.44, "asymmetry": 0.2, "isotope": "2H", "quadrupole_coupling_size_MHz": 0.238, "highest_NQR_line_MHz": 0.19}, "H2": {"Vzz_1e21_V_per_m2": 2.67, "asymmetry": 0.05, "isotope": "2H", "quadrupole_coupling_size_MHz": 0.185, "highest_NQR_line_MHz": 0.141}, "H3": {"Vzz_1e21_V_per_m2": 2.9, "asymmetry": 0.07, "isotope": "2H", "quadrupole_coupling_size_MHz": 0.201, "highest_NQR_line_MHz": 0.154}, "H4": {"Vzz_1e21_V_per_m2": 2.89, "asymmetry": 0.05, "isotope": "2H", "quadrupole_coupling_size_MHz": 0.2, "highest_NQR_line_MHz": 0.152}, "H5": {"Vzz_1e21_V_per_m2": 2.77, "asymmetry": 0.03, "isotope": "2H", "quadrupole_coupling_size_MHz": 0.192, "highest_NQR_line_MHz": 0.145}, "H6": {"Vzz_1e21_V_per_m2": 2.71, "asymmetry": 0.03, "isotope": "2H", "quadrupole_coupling_size_MHz": 0.187, "highest_NQR_line_MHz": 0.142}, "H7": {"Vzz_1e21_V_per_m2": 2.66, "asymmetry": 0.04, "isotope": "2H", "quadrupole_coupling_size_MHz": 0.184, "highest_NQR_line_MHz": 0.14}, "H8": {"Vzz_1e21_V_per_m2": 2.88, "asymmetry": 0.06, "isotope": "2H", "quadrupole_coupling_size_MHz": 0.199, "highest_NQR_line_MHz": 0.152}, "H9": {"Vzz_1e21_V_per_m2": 2.82, "asymmetry": 0.04, "isotope": "2H", "quadrupole_coupling_size_MHz": 0.195, "highest_NQR_line_MHz": 0.148}, "H10": {"Vzz_1e21_V_per_m2": 2.89, "asymmetry": 0.06, "isotope": "2H", "quadrupole_coupling_size_MHz": 0.2, "highest_NQR_line_MHz": 0.153}, "H11": {"Vzz_1e21_V_per_m2": 2.84, "asymmetry": 0.07, "isotope": "2H", "quadrupole_coupling_size_MHz": 0.197, "highest_NQR_line_MHz": 0.151}, "H12": {"Vzz_1e21_V_per_m2": 2.83, "asymmetry": 0.04, "isotope": "2H", "quadrupole_coupling_size_MHz": 0.196, "highest_NQR_line_MHz": 0.149}, "H13": {"Vzz_1e21_V_per_m2": 2.83, "asymmetry": 0.04, "isotope": "2H", "quadrupole_coupling_size_MHz": 0.196, "highest_NQR_line_MHz": 0.148}, "H14": {"Vzz_1e21_V_per_m2": 2.87, "asymmetry": 0.06, "isotope": "2H", "quadrupole_coupling_size_MHz": 0.198, "highest_NQR_line_MHz": 0.151}, "H15": {"Vzz_1e21_V_per_m2": 2.8, "asymmetry": 0.05, "isotope": "2H", "quadrupole_coupling_size_MHz": 0.194, "highest_NQR_line_MHz": 0.148}, "H16": {"Vzz_1e21_V_per_m2": 2.76, "asymmetry": 0.03, "isotope": "2H", "quadrupole_coupling_size_MHz": 0.191, "highest_NQR_line_MHz": 0.144}, "Pd": {"Vzz_1e21_V_per_m2": null}, "C1": {"Vzz_1e21_V_per_m2": 2.53, "asymmetry": 0.22}, "C2": {"Vzz_1e21_V_per_m2": 2.75, "asymmetry": 0.35}, "C3": {"Vzz_1e21_V_per_m2": -2.56, "asymmetry": 0.67}, "C4": {"Vzz_1e21_V_per_m2": 3.01, "asymmetry": 0.19}, "C5": {"Vzz_1e21_V_per_m2": 2.41, "asymmetry": 0.56}, "C6": {"Vzz_1e21_V_per_m2": 2.62, "asymmetry": 0.24}, "C7": {"Vzz_1e21_V_per_m2": 0.8, "asymmetry": 0.59}, "C8": {"Vzz_1e21_V_per_m2": 1.88, "asymmetry": 0.97}, "C9": {"Vzz_1e21_V_per_m2": 2.94, "asymmetry": 0.31}, "C10": {"Vzz_1e21_V_per_m2": 2.96, "asymmetry": 0.38}, "C11": {"Vzz_1e21_V_per_m2": 2.71, "asymmetry": 0.12}, "C12": {"Vzz_1e21_V_per_m2": 2.83, "asymmetry": 0.19}, "C13": {"Vzz_1e21_V_per_m2": 2.8, "asymmetry": 0.09}, "C14": {"Vzz_1e21_V_per_m2": 0.79, "asymmetry": 0.38}, "C15": {"Vzz_1e21_V_per_m2": 2.86, "asymmetry": 0.13}, "C16": {"Vzz_1e21_V_per_m2": 3.56, "asymmetry": 0.11}, "Br": {"Vzz_1e21_V_per_m2": 39.0, "asymmetry": 0.16, "Vzz_axis": "towards a neighbouring Pd", "isotope": "79Br", "quadrupole_coupling_size_MHz": 291, "highest_NQR_line_MHz": 146}}}, "structure": {"cell": {"a": 7.515, "b": 8.935, "c": 11.198, "alpha": 94.86, "beta": 98.6, "gamma": 96.75}, "sites": [["N", "2i", 0.0893, 0.141, 0.7512], ["N", "2i", 0.0937, 0.2057, 0.9576], ["H", "2i", 0.0227, 0.0388, 0.7627], ["H", "2i", 0.0363, 0.3658, 0.0902], ["H", "2i", 0.126, 0.6299, 0.5824], ["H", "2i", 0.0915, 0.2647, 0.2988], ["H", "2i", 0.1129, 0.5739, 0.2892], ["H", "2i", 0.2282, 0.7588, 0.2987], ["H", "2i", 0.2542, 0.3066, 0.1208], ["H", "2i", 0.2824, 0.4368, 0.6814], ["H", "2i", 0.2843, 0.6391, 0.4142], ["H", "2i", 0.3153, 0.6524, 0.1117], ["H", "2i", 0.3029, 0.1, 0.3904], ["H", "2i", 0.29, -0.049, 0.6857], ["H", "2i", 0.3864, 0.944, 0.551], ["H", "2i", 0.4239, 0.7014, 0.7511], ["H", "2i", 0.4364, 0.8075, 0.9621], ["H", "2i", 0.4675, 0.0898, 0.6702], ["Pd", "1a", 0, 0, 0], ["C", "2i", 0.0306, 0.6999, 0.5411], ["C", "2i", 0.0359, 0.7325, 0.422], ["C", "2i", 0.0896, 0.1773, 0.6297], ["C", "2i", 0.0915, 0.241, 0.3923], ["C", "2i", 0.1281, 0.2408, 0.8509], ["C", "2i", 0.1523, 0.3355, 0.0488], ["C", "2i", 0.1732, 0.6733, 0.3525], ["C", "2i", 0.2166, 0.3971, 0.8589], ["C", "2i", 0.2127, 0.1158, 0.5638], ["C", "2i", 0.2291, 0.4567, 0.98], ["C", "2i", 0.2112, 0.1487, 0.4441], ["C", "2i", 0.2875, 0.4832, 0.7746], ["C", "2i", 0.3069, 0.6043, 0.0185], ["C", "2i", 0.3454, 0.0195, 0.6205], ["C", "2i", 0.3665, 0.6312, 0.814], ["C", "2i", 0.3748, 0.6916, 0.9341], ["Br", "2i", 0.2867, 0.0008, 0.1369]], "relaxed_in": "r²SCAN+rVV10", "starting_structure": "a measured one from the Crystallography Open Database"}, "ground_state": {"method": "r²SCAN+rVV10", "program": "dft", "energy_above_hull_meV_per_atom": 159, "magnetic_order": "none"}, "notes_on_the_results": {"notes": ["In 10²¹ V/m², Vzz comes out as −6.98 (asymmetry 1.00) at Pd. That isn't given as a value, since it's what is left of large parts that cancel, on which our codes have disagreed.", "By Löwdin's projections, Br's p orbital along the axis of Vzz holds 1.61 electrons, and the two across it 1.95 each on average. These counts move charge from anions to cations, so they compare only between sites with like neighbours, and to about 0.03 electron. In our tests such counts followed large changes of a gradient, but not always those of about 10%.", "Where the asymmetry is near 1, Vzz's sign and axis say little.", "The remaining notes are on the crystal's structure and ground state.", "The crystal's relaxation moved far from the starting structure."]}, "run_times": {"this_property": ["r²SCAN+rVV10 single point with electric field gradients (71 atoms, 60 k-points): 52 s on 16 vCPUs (Intel Xeon).", "r²SCAN+rVV10 single point (71 atoms, 60 k-points): 88 s on 16 vCPUs (Intel Xeon).", "Together these used 37 vCPU-minutes."]}}